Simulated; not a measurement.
{"series": "Cl atoms in place of O in amorphous In–Ga–Zn oxides in which Zn is 2/3 of the cations", "what_changes": "how much of the rest is Ga, in place of In, and the rate of cooling where the members' names differ in it", "about": "These values are gathered from the members' own records, and the series may have further members that aren't given here. A pair of members is compared in the methods that have both. The methods disagree on it if two put it in opposite orders, each by more than any stated margin, and it's otherwise too close to tell if one is within that margin. Signs are counted likewise. A percentage is null where the mean size is within the margin. Agreement between methods doesn't show that they're right.", "quantities": [{"quantity": "the mean over sites of the barrier of the lowest hop found at charge +1 (Cl moves to another place), in eV", "methods_and_checks": ["Plane-wave PAW DFT in our DFT code, in periodic amorphous cells of about 72 metal atoms that a learned potential quenched and r²SCAN relaxed. r²SCAN found the structures, and the hybrids are single points there. DD-PBE0 has 1/ε∞ of exact exchange, and HISS is a double range-separated hybrid. Each site is an O that was chosen at random, apart from its cell's others. \"HSE06, relaxed\" is no single point, but has each structure converged again in HSE06. At each charge DFT relaxed starting structures about the site. Where a first round of those gave a form of the wanted sort, with an even number of electrons, a learned potential proposed more. The lowest form of that sort was taken, which needn't be the lowest in the cell. Where hops were searched, it then settled, step by step, into any lower minimum that it reaches with its charge kept, either over less than 0.2 eV or, if that minimum is no hop away, by a way no higher than its lowest hop. The film wasn't annealed about it. At +1 it's the ion Cl⁻ at the chosen O's site, or within 2.5 Å of it. At −1, r²SCAN searched for a form that traps two further electrons on metals, of which one lies within 4.2 Å of that site or of the ion. Where there is none, or the level (+1/−1) lies over the conduction edge, it's a shallow donor as far as this search shows, and any such trap is at most metastable. Its starts had the ion at or beside its site, so that form and level are for an ion that has had no time to diffuse away. Parting into a neutral vacancy and a distant ion is often lower, and is estimated apart, where both were calculated. That adds the vacancy's formation energy to that of the added ion that is its cell's lowest in r²SCAN, with no interaction or barrier. Charge 0 wasn't searched, since all three traps of one electron that we tested gave it to the band in a larger cell. A hop moves the defect by over 1.5 Å, or changes which anions are bonded to each other. It keeps its charge all the way, and in r²SCAN has a barrier back of at least 0.15 eV. Ways on which the charge leaves for a band weren't aimed at, and don't count. A move of under 2.5 Å counts only if the ion both loses a metal and gains one. Changing places with an O was hardly searched. A hop may only cross the void that it's in, and leaving that can take several times as much, so the lowest doesn't show how mobile it is. Its hops were aimed at places between the film's atoms. Most leave its own site vacant, though an O may move in. Those by way of a second vacancy, which may be far lower, weren't searched. A hop's barrier is r²SCAN's highest saddle over the start, with no zero-point energy or correction for images. Where it has several, those within 0.1 eV of that one were tested too, and some lower ones, as where its prefactor is large. Its rate adds the waiting time over any of them that lengthens the wait by a quarter or more in some method. An untested one may still be the slowest. A rate is along that one way, and counts no time in any minimum but the start. A hop's end may fall further. A single hop may be undone, so these aren't the activation energies of diffusion. A hop is a site's lowest of its sort in r²SCAN, even where the defect would sooner ionise. A site has no value where none of that sort was converged, and may have none where its search suggests a lower one, so those that have one needn't be typical. Nor has it one in a method in which the hop is shallow, with a filled level at its start or a counted saddle over the conduction edge or within 0.3 eV of it. Of a site's hops that end with the same sort of bonds among anions, only the lowest counts, and none does where a lower way was left unjoined. Two sites that lead to one form and hop count once. The methods share their sites, so they can agree on a difference that is only the sites' scatter. At 14 sites of seven such defects in two compositions, r²SCAN's search was repeated with about twice the starts and paths. Two, of F and Cl in an O's place, found lower starts and hadn't ended. Of the others' 14 lowest barriers, eight stayed within 0.05 eV, and six fell, by 3 to 23%, so a lower hop is often missed. Converged again in cells four times as large, in r²SCAN at the lower cutoff, 13 barriers moved by 0.06 eV (root mean square; 4% of their mean), and one of them by about 20%. Another, which moves 26 atoms, didn't converge there. At the same structures, 94 r²SCAN barriers, none of them O₂'s, differed in VASP by 0.05 eV (root mean square; 4% of their mean), and the oxide ion's by 9%. Against the RPA at the same structures, 131 barriers of F, Cl, N₂ and the oxide ion differed by 8% in r²SCAN, 4% in HSE06, 5% in DD-PBE0 and 14% in HISS (root mean squares, over their mean of 1.3 eV). These defects' prefactors weren't tested, and nor was the harmonic approximation. We know of no measured barrier or rate that is surely this defect's, so these values are unchecked."], "members": [{"member": "In:Ga:Zn = 1:0:2, cooled at 10 K/ps", "note": "Over 6 of 7 sites, with a standard error of about 0.34.", "r²SCAN": 1.76, "HSE06": 1.79, "DD-PBE0": 1.8, "HISS": 1.83, "HSE06, relaxed": 1.79}, {"member": "In:Ga:Zn = 1:1:4, cooled at 10 K/ps", "note": "Over 5 of 6 sites, with a standard error of about 0.21.", "r²SCAN": 1.3, "HSE06": 1.32, "DD-PBE0": 1.32, "HISS": 1.35, "HSE06, relaxed": 1.32}, {"member": "In:Ga:Zn = 0:1:2, cooled at 30 K/ps", "note": "Over 6 of 7 sites, with a standard error of about 0.22.", "r²SCAN": 1.77, "HSE06": 1.86, "DD-PBE0": 1.92, "HISS": 2.06, "HSE06, relaxed": 1.86}], "agreement": {"margin": 0.48, "all methods": {"on_each_member's_sign": {"agree": 3, "disagree": 0}, "on_each_pair's_order": {"agree": 0, "disagree": 0, "too_close_to_tell": 3}}, "HSE06 against r²SCAN": {"on_each_member's_sign": {"agree": 3, "disagree": 0}, "on_each_pair's_order": {"agree": 0, "disagree": 0, "too_close_to_tell": 3}, "mean_difference": 0.0467, "mean_absolute_difference_as_percent_of_the_mean_size": 2.9, "mean_absolute_difference_in_changes_between_members_as_percent_of_their_mean_size": null}, "DD-PBE0 against r²SCAN": {"on_each_member's_sign": {"agree": 3, "disagree": 0}, "on_each_pair's_order": {"agree": 0, "disagree": 0, "too_close_to_tell": 3}, "mean_difference": 0.07, "mean_absolute_difference_as_percent_of_the_mean_size": 4.3, "mean_absolute_difference_in_changes_between_members_as_percent_of_their_mean_size": null}, "HISS against r²SCAN": {"on_each_member's_sign": {"agree": 3, "disagree": 0}, "on_each_pair's_order": {"agree": 0, "disagree": 0, "too_close_to_tell": 3}, "mean_difference": 0.137, "mean_absolute_difference_as_percent_of_the_mean_size": 8.5, "mean_absolute_difference_in_changes_between_members_as_percent_of_their_mean_size": null}, "HSE06, relaxed against r²SCAN": {"on_each_member's_sign": {"agree": 3, "disagree": 0}, "on_each_pair's_order": {"agree": 0, "disagree": 0, "too_close_to_tell": 3}, "mean_difference": 0.0467, "mean_absolute_difference_as_percent_of_the_mean_size": 2.9, "mean_absolute_difference_in_changes_between_members_as_percent_of_their_mean_size": null}}}, {"quantity": "the mean over sites of log10 of the rate per second of the lowest hop found at charge +1 (Cl moves to another place), at 400 °C", "methods_and_checks": ["Plane-wave PAW DFT in our DFT code, in periodic amorphous cells of about 72 metal atoms that a learned potential quenched and r²SCAN relaxed. r²SCAN found the structures, and the hybrids are single points there. DD-PBE0 has 1/ε∞ of exact exchange, and HISS is a double range-separated hybrid. Each site is an O that was chosen at random, apart from its cell's others. \"HSE06, relaxed\" is no single point, but has each structure converged again in HSE06. At each charge DFT relaxed starting structures about the site. Where a first round of those gave a form of the wanted sort, with an even number of electrons, a learned potential proposed more. The lowest form of that sort was taken, which needn't be the lowest in the cell. Where hops were searched, it then settled, step by step, into any lower minimum that it reaches with its charge kept, either over less than 0.2 eV or, if that minimum is no hop away, by a way no higher than its lowest hop. The film wasn't annealed about it. At +1 it's the ion Cl⁻ at the chosen O's site, or within 2.5 Å of it. At −1, r²SCAN searched for a form that traps two further electrons on metals, of which one lies within 4.2 Å of that site or of the ion. Where there is none, or the level (+1/−1) lies over the conduction edge, it's a shallow donor as far as this search shows, and any such trap is at most metastable. Its starts had the ion at or beside its site, so that form and level are for an ion that has had no time to diffuse away. Parting into a neutral vacancy and a distant ion is often lower, and is estimated apart, where both were calculated. That adds the vacancy's formation energy to that of the added ion that is its cell's lowest in r²SCAN, with no interaction or barrier. Charge 0 wasn't searched, since all three traps of one electron that we tested gave it to the band in a larger cell. A hop moves the defect by over 1.5 Å, or changes which anions are bonded to each other. It keeps its charge all the way, and in r²SCAN has a barrier back of at least 0.15 eV. Ways on which the charge leaves for a band weren't aimed at, and don't count. A move of under 2.5 Å counts only if the ion both loses a metal and gains one. Changing places with an O was hardly searched. A hop may only cross the void that it's in, and leaving that can take several times as much, so the lowest doesn't show how mobile it is. Its hops were aimed at places between the film's atoms. Most leave its own site vacant, though an O may move in. Those by way of a second vacancy, which may be far lower, weren't searched. A hop's barrier is r²SCAN's highest saddle over the start, with no zero-point energy or correction for images. Where it has several, those within 0.1 eV of that one were tested too, and some lower ones, as where its prefactor is large. Its rate adds the waiting time over any of them that lengthens the wait by a quarter or more in some method. An untested one may still be the slowest. A rate is along that one way, and counts no time in any minimum but the start. A hop's end may fall further. A single hop may be undone, so these aren't the activation energies of diffusion. A hop is a site's lowest of its sort in r²SCAN, even where the defect would sooner ionise. A site has no value where none of that sort was converged, and may have none where its search suggests a lower one, so those that have one needn't be typical. Nor has it one in a method in which the hop is shallow, with a filled level at its start or a counted saddle over the conduction edge or within 0.3 eV of it. Of a site's hops that end with the same sort of bonds among anions, only the lowest counts, and none does where a lower way was left unjoined. Rates are from harmonic transition-state theory with quantum modes and no thermal expansion, times Skodje and Truhlar's tunnelling factor for a parabolic barrier. A prefactor is one saddle's rate divided by exp(−barrier/kT), so it includes the zero-point energy, which the barrier leaves out. Every method's rate has r²SCAN's prefactor, in which any other mode within 15 cm⁻¹ of zero counts as 15. Two sites that lead to one form and hop count once. The methods share their sites, so they can agree on a difference that is only the sites' scatter. At 14 sites of seven such defects in two compositions, r²SCAN's search was repeated with about twice the starts and paths. Two, of F and Cl in an O's place, found lower starts and hadn't ended. Of the others' 14 lowest barriers, eight stayed within 0.05 eV, and six fell, by 3 to 23%, so a lower hop is often missed. Converged again in cells four times as large, in r²SCAN at the lower cutoff, 13 barriers moved by 0.06 eV (root mean square; 4% of their mean), and one of them by about 20%. Another, which moves 26 atoms, didn't converge there. At the same structures, 94 r²SCAN barriers, none of them O₂'s, differed in VASP by 0.05 eV (root mean square; 4% of their mean), and the oxide ion's by 9%. Against the RPA at the same structures, 131 barriers of F, Cl, N₂ and the oxide ion differed by 8% in r²SCAN, 4% in HSE06, 5% in DD-PBE0 and 14% in HISS (root mean squares, over their mean of 1.3 eV). These defects' prefactors weren't tested, and nor was the harmonic approximation. We know of no measured barrier or rate that is surely this defect's, so these values are unchecked."], "members": [{"member": "In:Ga:Zn = 1:0:2, cooled at 10 K/ps", "note": "Over 6 of 7 sites, with a standard error of about 2.25.", "r²SCAN": -0.2, "HSE06": -0.5, "DD-PBE0": -0.5, "HISS": -0.7, "HSE06, relaxed": -0.4}, {"member": "In:Ga:Zn = 1:1:4, cooled at 10 K/ps", "note": "Over 5 of 6 sites, with a standard error of about 1.44.", "r²SCAN": 3.0, "HSE06": 2.8, "DD-PBE0": 2.8, "HISS": 2.6, "HSE06, relaxed": 2.8}, {"member": "In:Ga:Zn = 0:1:2, cooled at 30 K/ps", "note": "Over 6 of 7 sites, with a standard error of about 1.52.", "r²SCAN": 0.3, "HSE06": -0.4, "DD-PBE0": -0.8, "HISS": -1.9, "HSE06, relaxed": -0.4}], "agreement": {"margin": 3.18, "all methods": {"on_each_member's_sign": {"agree": 0, "disagree": 0, "too_close_to_tell": 3}, "on_each_pair's_order": {"agree": 1, "disagree": 0, "too_close_to_tell": 2}}, "HSE06 against r²SCAN": {"on_each_member's_sign": {"agree": 0, "disagree": 0, "too_close_to_tell": 3}, "on_each_pair's_order": {"agree": 1, "disagree": 0, "too_close_to_tell": 2}, "mean_difference": -0.4, "mean_absolute_difference_as_percent_of_the_mean_size": null, "mean_absolute_difference_in_changes_between_members_as_percent_of_their_mean_size": null}, "DD-PBE0 against r²SCAN": {"on_each_member's_sign": {"agree": 0, "disagree": 0, "too_close_to_tell": 3}, "on_each_pair's_order": {"agree": 1, "disagree": 0, "too_close_to_tell": 2}, "mean_difference": -0.533, "mean_absolute_difference_as_percent_of_the_mean_size": null, "mean_absolute_difference_in_changes_between_members_as_percent_of_their_mean_size": null}, "HISS against r²SCAN": {"on_each_member's_sign": {"agree": 0, "disagree": 0, "too_close_to_tell": 3}, "on_each_pair's_order": {"agree": 1, "disagree": 0, "too_close_to_tell": 2}, "mean_difference": -1.03, "mean_absolute_difference_as_percent_of_the_mean_size": null, "mean_absolute_difference_in_changes_between_members_as_percent_of_their_mean_size": null}, "HSE06, relaxed against r²SCAN": {"on_each_member's_sign": {"agree": 0, "disagree": 0, "too_close_to_tell": 3}, "on_each_pair's_order": {"agree": 1, "disagree": 0, "too_close_to_tell": 2}, "mean_difference": -0.367, "mean_absolute_difference_as_percent_of_the_mean_size": null, "mean_absolute_difference_in_changes_between_members_as_percent_of_their_mean_size": null}}}, {"quantity": "the mean over sites of the level (+1/−1) from the conduction edge, in eV", "methods_and_checks": ["Plane-wave PAW DFT in our DFT code, in periodic amorphous cells of about 72 metal atoms that a learned potential quenched and r²SCAN relaxed. r²SCAN found the structures, and the hybrids are single points there. DD-PBE0 has 1/ε∞ of exact exchange, and HISS is a double range-separated hybrid. Each site is an O that was chosen at random, apart from its cell's others. \"HSE06, relaxed\" is no single point, but has each structure converged again in HSE06. At each charge DFT relaxed starting structures about the site. Where a first round of those gave a form of the wanted sort, with an even number of electrons, a learned potential proposed more. The lowest form of that sort was taken, which needn't be the lowest in the cell. Where hops were searched, it then settled, step by step, into any lower minimum that it reaches with its charge kept, either over less than 0.2 eV or, if that minimum is no hop away, by a way no higher than its lowest hop. The film wasn't annealed about it. At +1 it's the ion Cl⁻ at the chosen O's site, or within 2.5 Å of it. At −1, r²SCAN searched for a form that traps two further electrons on metals, of which one lies within 4.2 Å of that site or of the ion. Where there is none, or the level (+1/−1) lies over the conduction edge, it's a shallow donor as far as this search shows, and any such trap is at most metastable. Its starts had the ion at or beside its site, so that form and level are for an ion that has had no time to diffuse away. Parting into a neutral vacancy and a distant ion is often lower, and is estimated apart, where both were calculated. That adds the vacancy's formation energy to that of the added ion that is its cell's lowest in r²SCAN, with no interaction or barrier. Charge 0 wasn't searched, since all three traps of one electron that we tested gave it to the band in a larger cell. A formation energy has the Fermi level at the same method's conduction edge, counts Cl from ½Cl₂ and O from ½O₂ at rest, and has Kumagai and Oba's correction for a charge's images. A level (q/q′) is the Fermi level at which those charges' lowest forms tie. Unless they say otherwise, levels are counted from the same method's conduction edge in the perfect cell, with its atoms at rest, so a positive one is in the band. The valence edge is that cell's highest filled level, and a level under it means that the holes would rather be in the band. Two charges' forms may lie at different places, and what is calculated from both then includes the energy of that move. A site that has no such form, as one that traps nothing, has no value. Two sites that lead to one form count once. The methods share their sites, so they can agree on a difference that is only the sites' scatter. At 30 sites of ten such defects in three compositions, r²SCAN's search was repeated with up to twice the starts and other random shakes. Of their 55 forms, 51 kept their energy within 0.05 eV. The other four differed by 0.3 to 0.5 eV (20 to 35% of r²SCAN's mean gap), two each way, so a search can miss a lower form. The two that fell were among the five traps beside F or Cl, so the level (+1/−1) may well be too high, there by 0.15 eV. In cells four times as large, relaxed again in r²SCAN at the lower cutoff and with no new search, 55 formation energies moved by 0.13 eV, and 39 levels by 0.12 (root mean squares; both about 9% of that gap). Those of charged added O, of two holes and of two trapped electrons moved by up to 0.5. At the same structures, 16 r²SCAN levels differed in VASP by 0.04 eV, and 47 formation energies by 0.08 (root mean squares; 3 and 6% of that gap). At 15 sites this defect's formation energy at +1 was higher there, by 0.13 eV (9%) on average, for a reason that we haven't traced. From each method's conduction edge, 27 two-electron levels of added O, and of N, F or Cl in an O's place, lay on average 0.60 eV higher in r²SCAN than in the RPA with G₀W₀'s edge, and 0.42 higher in HSE06 (20 and 14% of G₀W₀'s gap). DD-PBE0's and HISS's differed from the RPA's by 2 and 4% of it (root mean squares). No energy or level of this defect in an amorphous film was compared with a measurement, so those and their trends with composition are unchecked. In crystals, the enthalpies of making ZnCl₂, GaCl₃ and InCl₃ from their metals' oxides and Cl₂, with O₂ given off, were compared with measured ones, at 298 K and with r²SCAN's harmonic modes. HSE06's were 0.06 eV off for each Cl (a root mean square; 25% of these small enthalpies), within our bar of 0.2 eV, r²SCAN's 28%, DD-PBE0's 24% and HISS's 9%. HSE06's changes between metals were off by 12% of the measured changes, within our bar of 50%. None has dispersion, which would lower these open crystals, so errors may cancel there. HSE06's gap of amorphous InGaZnO₄ is 21% under measured ones, and DD-PBE0's and HISS's are 8 to 9% over."], "members": [{"member": "In:Ga:Zn = 1:0:2, cooled at 10 K/ps", "note": "Over 7 of 7 sites, with a standard error of about 0.18. At 7 of the 7 the trap is shallow in r²SCAN, and a larger cell may not hold it. Hops were searched at 6 sites, which lets a form settle lower.", "r²SCAN": 1.06, "HSE06": 0.88, "DD-PBE0": 0.59, "HISS": 0.59, "HSE06, relaxed": 0.84}, {"member": "In:Ga:Zn = 1:1:4, cooled at 10 K/ps", "note": "Over 6 of 6 sites, with a standard error of about 0.11. At 3 of the 6 the trap is shallow in r²SCAN, and a larger cell may not hold it. Hops were searched at 6 sites, which lets a form settle lower.", "r²SCAN": 0.9, "HSE06": 0.69, "DD-PBE0": 0.32, "HISS": 0.44, "HSE06, relaxed": 0.66}, {"member": "In:Ga:Zn = 0:1:2, cooled at 30 K/ps", "note": "Over 7 of 7 sites, with a standard error of about 0.12. At 5 of the 7 the trap is shallow in r²SCAN, and a larger cell may not hold it. Hops were searched at 7 sites, which lets a form settle lower.", "r²SCAN": 0.52, "HSE06": 0.28, "DD-PBE0": -0.18, "HISS": 0.03, "HSE06, relaxed": 0.27}], "agreement": {"margin": 0.25, "all methods": {"on_each_member's_sign": {"agree": 2, "disagree": 0, "too_close_to_tell": 1}, "on_each_pair's_order": {"agree": 2, "disagree": 0, "too_close_to_tell": 1}}, "HSE06 against r²SCAN": {"on_each_member's_sign": {"agree": 3, "disagree": 0}, "on_each_pair's_order": {"agree": 2, "disagree": 0, "too_close_to_tell": 1}, "mean_difference": -0.21, "mean_absolute_difference_as_percent_of_the_mean_size": 25.4, "mean_absolute_difference_in_changes_between_members_as_percent_of_their_mean_size": 11.1}, "DD-PBE0 against r²SCAN": {"on_each_member's_sign": {"agree": 2, "disagree": 0, "too_close_to_tell": 1}, "on_each_pair's_order": {"agree": 2, "disagree": 0, "too_close_to_tell": 1}, "mean_difference": -0.583, "mean_absolute_difference_as_percent_of_the_mean_size": 70.6, "mean_absolute_difference_in_changes_between_members_as_percent_of_their_mean_size": 42.6}, "HISS against r²SCAN": {"on_each_member's_sign": {"agree": 2, "disagree": 0, "too_close_to_tell": 1}, "on_each_pair's_order": {"agree": 2, "disagree": 0, "too_close_to_tell": 1}, "mean_difference": -0.473, "mean_absolute_difference_as_percent_of_the_mean_size": 57.3, "mean_absolute_difference_in_changes_between_members_as_percent_of_their_mean_size": 5.6}, "HSE06, relaxed against r²SCAN": {"on_each_member's_sign": {"agree": 3, "disagree": 0}, "on_each_pair's_order": {"agree": 2, "disagree": 0, "too_close_to_tell": 1}, "mean_difference": -0.237, "mean_absolute_difference_as_percent_of_the_mean_size": 28.6, "mean_absolute_difference_in_changes_between_members_as_percent_of_their_mean_size": 5.6}}}, {"quantity": "the mean over sites of the formation energy at charge +1, in eV"}, {"quantity": "the mean over sites of the formation energy at charge −1, in eV"}, {"quantity": "the mean over sites of the Fermi level at which the ion at charge +1 would take two electrons and part into a neutral vacancy and a distant ion, from the conduction edge, in eV", "methods_and_checks": ["Plane-wave PAW DFT in our DFT code, in periodic amorphous cells of about 72 metal atoms that a learned potential quenched and r²SCAN relaxed. r²SCAN found the structures, and the hybrids are single points there. DD-PBE0 has 1/ε∞ of exact exchange, and HISS is a double range-separated hybrid. Each site is an O that was chosen at random, apart from its cell's others. \"HSE06, relaxed\" is no single point, but has each structure converged again in HSE06. At each charge DFT relaxed starting structures about the site. Where a first round of those gave a form of the wanted sort, with an even number of electrons, a learned potential proposed more. The lowest form of that sort was taken, which needn't be the lowest in the cell. Where hops were searched, it then settled, step by step, into any lower minimum that it reaches with its charge kept, either over less than 0.2 eV or, if that minimum is no hop away, by a way no higher than its lowest hop. The film wasn't annealed about it. At +1 it's the ion Cl⁻ at the chosen O's site, or within 2.5 Å of it. At −1, r²SCAN searched for a form that traps two further electrons on metals, of which one lies within 4.2 Å of that site or of the ion. Where there is none, or the level (+1/−1) lies over the conduction edge, it's a shallow donor as far as this search shows, and any such trap is at most metastable. Its starts had the ion at or beside its site, so that form and level are for an ion that has had no time to diffuse away. Parting into a neutral vacancy and a distant ion is often lower, and is estimated apart, where both were calculated. That adds the vacancy's formation energy to that of the added ion that is its cell's lowest in r²SCAN, with no interaction or barrier. Charge 0 wasn't searched, since all three traps of one electron that we tested gave it to the band in a larger cell. A formation energy has the Fermi level at the same method's conduction edge, counts Cl from ½Cl₂ and O from ½O₂ at rest, and has Kumagai and Oba's correction for a charge's images. A level (q/q′) is the Fermi level at which those charges' lowest forms tie. Unless they say otherwise, levels are counted from the same method's conduction edge in the perfect cell, with its atoms at rest, so a positive one is in the band. The valence edge is that cell's highest filled level, and a level under it means that the holes would rather be in the band. Two charges' forms may lie at different places, and what is calculated from both then includes the energy of that move. A site that has no such form, as one that traps nothing, has no value. Two sites that lead to one form count once. The methods share their sites, so they can agree on a difference that is only the sites' scatter. At 30 sites of ten such defects in three compositions, r²SCAN's search was repeated with up to twice the starts and other random shakes. Of their 55 forms, 51 kept their energy within 0.05 eV. The other four differed by 0.3 to 0.5 eV (20 to 35% of r²SCAN's mean gap), two each way, so a search can miss a lower form. The two that fell were among the five traps beside F or Cl, so the level (+1/−1) may well be too high, there by 0.15 eV. In cells four times as large, relaxed again in r²SCAN at the lower cutoff and with no new search, 55 formation energies moved by 0.13 eV, and 39 levels by 0.12 (root mean squares; both about 9% of that gap). Those of charged added O, of two holes and of two trapped electrons moved by up to 0.5. At the same structures, 16 r²SCAN levels differed in VASP by 0.04 eV, and 47 formation energies by 0.08 (root mean squares; 3 and 6% of that gap). At 15 sites this defect's formation energy at +1 was higher there, by 0.13 eV (9%) on average, for a reason that we haven't traced. From each method's conduction edge, 27 two-electron levels of added O, and of N, F or Cl in an O's place, lay on average 0.60 eV higher in r²SCAN than in the RPA with G₀W₀'s edge, and 0.42 higher in HSE06 (20 and 14% of G₀W₀'s gap). DD-PBE0's and HISS's differed from the RPA's by 2 and 4% of it (root mean squares). No energy or level of this defect in an amorphous film was compared with a measurement, so those and their trends with composition are unchecked. In crystals, the enthalpies of making ZnCl₂, GaCl₃ and InCl₃ from their metals' oxides and Cl₂, with O₂ given off, were compared with measured ones, at 298 K and with r²SCAN's harmonic modes. HSE06's were 0.06 eV off for each Cl (a root mean square; 25% of these small enthalpies), within our bar of 0.2 eV, r²SCAN's 28%, DD-PBE0's 24% and HISS's 9%. HSE06's changes between metals were off by 12% of the measured changes, within our bar of 50%. None has dispersion, which would lower these open crystals, so errors may cancel there. HSE06's gap of amorphous InGaZnO₄ is 21% under measured ones, and DD-PBE0's and HISS's are 8 to 9% over."], "members": [{"member": "In:Ga:Zn = 1:0:2, cooled at 10 K/ps", "note": "Over 5 of 7 sites, with a standard error of about 0.09. Those that have it needn't be typical. At 2 of the 5 the vacancy is shallow in r²SCAN. Hops were searched at 6 sites, which lets a form settle lower.", "r²SCAN": 0.73, "HSE06": 0.53, "DD-PBE0": 0.23, "HISS": 0.24, "HSE06, relaxed": 0.5}, {"member": "In:Ga:Zn = 1:1:4, cooled at 10 K/ps", "note": "Over 4 of 6 sites, with a standard error of about 0.10. Those that have it needn't be typical. Hops were searched at 6 sites, which lets a form settle lower.", "r²SCAN": 0.49, "HSE06": 0.3, "DD-PBE0": -0.07, "HISS": 0.08, "HSE06, relaxed": 0.27}, {"member": "In:Ga:Zn = 0:1:2, cooled at 30 K/ps", "note": "Over 5 of 7 sites, with a standard error of about 0.09. Those that have it needn't be typical. Hops were searched at 7 sites, which lets a form settle lower.", "r²SCAN": 0.3, "HSE06": 0.05, "DD-PBE0": -0.43, "HISS": -0.24, "HSE06, relaxed": 0.03}], "agreement": {"margin": 0.14, "all methods": {"on_each_member's_sign": {"agree": 1, "disagree": 1, "too_close_to_tell": 1}, "on_each_pair's_order": {"agree": 3, "disagree": 0}}, "HSE06 against r²SCAN": {"on_each_member's_sign": {"agree": 2, "disagree": 0, "too_close_to_tell": 1}, "on_each_pair's_order": {"agree": 3, "disagree": 0}, "mean_difference": -0.213, "mean_absolute_difference_as_percent_of_the_mean_size": 42.1, "mean_absolute_difference_in_changes_between_members_as_percent_of_their_mean_size": 14.0}, "DD-PBE0 against r²SCAN": {"on_each_member's_sign": {"agree": 1, "disagree": 1, "too_close_to_tell": 1}, "on_each_pair's_order": {"agree": 3, "disagree": 0}, "mean_difference": -0.597, "mean_absolute_difference_as_percent_of_the_mean_size": 117.8, "mean_absolute_difference_in_changes_between_members_as_percent_of_their_mean_size": 53.5}, "HISS against r²SCAN": {"on_each_member's_sign": {"agree": 1, "disagree": 1, "too_close_to_tell": 1}, "on_each_pair's_order": {"agree": 3, "disagree": 0}, "mean_difference": -0.48, "mean_absolute_difference_as_percent_of_the_mean_size": 94.7, "mean_absolute_difference_in_changes_between_members_as_percent_of_their_mean_size": 30.2}, "HSE06, relaxed against r²SCAN": {"on_each_member's_sign": {"agree": 2, "disagree": 0, "too_close_to_tell": 1}, "on_each_pair's_order": {"agree": 3, "disagree": 0}, "mean_difference": -0.24, "mean_absolute_difference_as_percent_of_the_mean_size": 47.4, "mean_absolute_difference_in_changes_between_members_as_percent_of_their_mean_size": 11.6}}}, {"quantity": "the mean over sites of the energy of filling the same site's vacancy from ½Cl₂, from charge 0 to +1, with electrons at the conduction edge, in eV", "methods_and_checks": ["Plane-wave PAW DFT in our DFT code, in periodic amorphous cells of about 72 metal atoms that a learned potential quenched and r²SCAN relaxed. r²SCAN found the structures, and the hybrids are single points there. DD-PBE0 has 1/ε∞ of exact exchange, and HISS is a double range-separated hybrid. Each site is an O that was chosen at random, apart from its cell's others. \"HSE06, relaxed\" is no single point, but has each structure converged again in HSE06. At each charge DFT relaxed starting structures about the site. Where a first round of those gave a form of the wanted sort, with an even number of electrons, a learned potential proposed more. The lowest form of that sort was taken, which needn't be the lowest in the cell. Where hops were searched, it then settled, step by step, into any lower minimum that it reaches with its charge kept, either over less than 0.2 eV or, if that minimum is no hop away, by a way no higher than its lowest hop. The film wasn't annealed about it. At +1 it's the ion Cl⁻ at the chosen O's site, or within 2.5 Å of it. At −1, r²SCAN searched for a form that traps two further electrons on metals, of which one lies within 4.2 Å of that site or of the ion. Where there is none, or the level (+1/−1) lies over the conduction edge, it's a shallow donor as far as this search shows, and any such trap is at most metastable. Its starts had the ion at or beside its site, so that form and level are for an ion that has had no time to diffuse away. Parting into a neutral vacancy and a distant ion is often lower, and is estimated apart, where both were calculated. That adds the vacancy's formation energy to that of the added ion that is its cell's lowest in r²SCAN, with no interaction or barrier. Charge 0 wasn't searched, since all three traps of one electron that we tested gave it to the band in a larger cell. A formation energy has the Fermi level at the same method's conduction edge, counts Cl from ½Cl₂ and O from ½O₂ at rest, and has Kumagai and Oba's correction for a charge's images. A level (q/q′) is the Fermi level at which those charges' lowest forms tie. Unless they say otherwise, levels are counted from the same method's conduction edge in the perfect cell, with its atoms at rest, so a positive one is in the band. The valence edge is that cell's highest filled level, and a level under it means that the holes would rather be in the band. Two charges' forms may lie at different places, and what is calculated from both then includes the energy of that move. A site that has no such form, as one that traps nothing, has no value. Two sites that lead to one form count once. The methods share their sites, so they can agree on a difference that is only the sites' scatter. At 30 sites of ten such defects in three compositions, r²SCAN's search was repeated with up to twice the starts and other random shakes. Of their 55 forms, 51 kept their energy within 0.05 eV. The other four differed by 0.3 to 0.5 eV (20 to 35% of r²SCAN's mean gap), two each way, so a search can miss a lower form. The two that fell were among the five traps beside F or Cl, so the level (+1/−1) may well be too high, there by 0.15 eV. In cells four times as large, relaxed again in r²SCAN at the lower cutoff and with no new search, 55 formation energies moved by 0.13 eV, and 39 levels by 0.12 (root mean squares; both about 9% of that gap). Those of charged added O, of two holes and of two trapped electrons moved by up to 0.5. At the same structures, 16 r²SCAN levels differed in VASP by 0.04 eV, and 47 formation energies by 0.08 (root mean squares; 3 and 6% of that gap). At 15 sites this defect's formation energy at +1 was higher there, by 0.13 eV (9%) on average, for a reason that we haven't traced. From each method's conduction edge, 27 two-electron levels of added O, and of N, F or Cl in an O's place, lay on average 0.60 eV higher in r²SCAN than in the RPA with G₀W₀'s edge, and 0.42 higher in HSE06 (20 and 14% of G₀W₀'s gap). DD-PBE0's and HISS's differed from the RPA's by 2 and 4% of it (root mean squares). No energy or level of this defect in an amorphous film was compared with a measurement, so those and their trends with composition are unchecked. In crystals, the enthalpies of making ZnCl₂, GaCl₃ and InCl₃ from their metals' oxides and Cl₂, with O₂ given off, were compared with measured ones, at 298 K and with r²SCAN's harmonic modes. HSE06's were 0.06 eV off for each Cl (a root mean square; 25% of these small enthalpies), within our bar of 0.2 eV, r²SCAN's 28%, DD-PBE0's 24% and HISS's 9%. HSE06's changes between metals were off by 12% of the measured changes, within our bar of 50%. None has dispersion, which would lower these open crystals, so errors may cancel there. HSE06's gap of amorphous InGaZnO₄ is 21% under measured ones, and DD-PBE0's and HISS's are 8 to 9% over."], "members": [{"member": "In:Ga:Zn = 1:0:2, cooled at 10 K/ps", "note": "Over 5 of 7 sites, with a standard error of about 0.19. Those that have it needn't be typical. Hops were searched at 6 sites, which lets a form settle lower.", "r²SCAN": -2.14, "HSE06": -1.62, "DD-PBE0": -1.34, "HISS": -1.63, "HSE06, relaxed": -1.58}, {"member": "In:Ga:Zn = 1:1:4, cooled at 10 K/ps", "note": "Over 4 of 6 sites, with a standard error of about 0.07. Those that have it needn't be typical. Hops were searched at 6 sites, which lets a form settle lower.", "r²SCAN": -2.31, "HSE06": -1.79, "DD-PBE0": -1.48, "HISS": -1.87, "HSE06, relaxed": -1.76}, {"member": "In:Ga:Zn = 0:1:2, cooled at 30 K/ps", "note": "Over 5 of 7 sites, with a standard error of about 0.05. Those that have it needn't be typical. Hops were searched at 7 sites, which lets a form settle lower.", "r²SCAN": -2.22, "HSE06": -1.66, "DD-PBE0": -1.29, "HISS": -1.62, "HSE06, relaxed": -1.64}], "agreement": {"margin": 0.26, "all methods": {"on_each_member's_sign": {"agree": 3, "disagree": 0}, "on_each_pair's_order": {"agree": 0, "disagree": 0, "too_close_to_tell": 3}}, "HSE06 against r²SCAN": {"on_each_member's_sign": {"agree": 3, "disagree": 0}, "on_each_pair's_order": {"agree": 0, "disagree": 0, "too_close_to_tell": 3}, "mean_difference": 0.533, "mean_absolute_difference_as_percent_of_the_mean_size": 24.0, "mean_absolute_difference_in_changes_between_members_as_percent_of_their_mean_size": null}, "DD-PBE0 against r²SCAN": {"on_each_member's_sign": {"agree": 3, "disagree": 0}, "on_each_pair's_order": {"agree": 0, "disagree": 0, "too_close_to_tell": 3}, "mean_difference": 0.853, "mean_absolute_difference_as_percent_of_the_mean_size": 38.4, "mean_absolute_difference_in_changes_between_members_as_percent_of_their_mean_size": null}, "HISS against r²SCAN": {"on_each_member's_sign": {"agree": 3, "disagree": 0}, "on_each_pair's_order": {"agree": 0, "disagree": 0, "too_close_to_tell": 3}, "mean_difference": 0.517, "mean_absolute_difference_as_percent_of_the_mean_size": 23.2, "mean_absolute_difference_in_changes_between_members_as_percent_of_their_mean_size": null}, "HSE06, relaxed against r²SCAN": {"on_each_member's_sign": {"agree": 3, "disagree": 0}, "on_each_pair's_order": {"agree": 0, "disagree": 0, "too_close_to_tell": 3}, "mean_difference": 0.563, "mean_absolute_difference_as_percent_of_the_mean_size": 25.3, "mean_absolute_difference_in_changes_between_members_as_percent_of_their_mean_size": null}}}, {"quantity": "the mean over sites of the energy of filling the same site's vacancy from ½Cl₂, from charge +2 to +1, with electrons at the conduction edge, in eV", "methods_and_checks": ["Plane-wave PAW DFT in our DFT code, in periodic amorphous cells of about 72 metal atoms that a learned potential quenched and r²SCAN relaxed. r²SCAN found the structures, and the hybrids are single points there. DD-PBE0 has 1/ε∞ of exact exchange, and HISS is a double range-separated hybrid. Each site is an O that was chosen at random, apart from its cell's others. \"HSE06, relaxed\" is no single point, but has each structure converged again in HSE06. At each charge DFT relaxed starting structures about the site. Where a first round of those gave a form of the wanted sort, with an even number of electrons, a learned potential proposed more. The lowest form of that sort was taken, which needn't be the lowest in the cell. Where hops were searched, it then settled, step by step, into any lower minimum that it reaches with its charge kept, either over less than 0.2 eV or, if that minimum is no hop away, by a way no higher than its lowest hop. The film wasn't annealed about it. At +1 it's the ion Cl⁻ at the chosen O's site, or within 2.5 Å of it. At −1, r²SCAN searched for a form that traps two further electrons on metals, of which one lies within 4.2 Å of that site or of the ion. Where there is none, or the level (+1/−1) lies over the conduction edge, it's a shallow donor as far as this search shows, and any such trap is at most metastable. Its starts had the ion at or beside its site, so that form and level are for an ion that has had no time to diffuse away. Parting into a neutral vacancy and a distant ion is often lower, and is estimated apart, where both were calculated. That adds the vacancy's formation energy to that of the added ion that is its cell's lowest in r²SCAN, with no interaction or barrier. Charge 0 wasn't searched, since all three traps of one electron that we tested gave it to the band in a larger cell. A formation energy has the Fermi level at the same method's conduction edge, counts Cl from ½Cl₂ and O from ½O₂ at rest, and has Kumagai and Oba's correction for a charge's images. A level (q/q′) is the Fermi level at which those charges' lowest forms tie. Unless they say otherwise, levels are counted from the same method's conduction edge in the perfect cell, with its atoms at rest, so a positive one is in the band. The valence edge is that cell's highest filled level, and a level under it means that the holes would rather be in the band. Two charges' forms may lie at different places, and what is calculated from both then includes the energy of that move. A site that has no such form, as one that traps nothing, has no value. Two sites that lead to one form count once. The methods share their sites, so they can agree on a difference that is only the sites' scatter. At 30 sites of ten such defects in three compositions, r²SCAN's search was repeated with up to twice the starts and other random shakes. Of their 55 forms, 51 kept their energy within 0.05 eV. The other four differed by 0.3 to 0.5 eV (20 to 35% of r²SCAN's mean gap), two each way, so a search can miss a lower form. The two that fell were among the five traps beside F or Cl, so the level (+1/−1) may well be too high, there by 0.15 eV. In cells four times as large, relaxed again in r²SCAN at the lower cutoff and with no new search, 55 formation energies moved by 0.13 eV, and 39 levels by 0.12 (root mean squares; both about 9% of that gap). Those of charged added O, of two holes and of two trapped electrons moved by up to 0.5. At the same structures, 16 r²SCAN levels differed in VASP by 0.04 eV, and 47 formation energies by 0.08 (root mean squares; 3 and 6% of that gap). At 15 sites this defect's formation energy at +1 was higher there, by 0.13 eV (9%) on average, for a reason that we haven't traced. From each method's conduction edge, 27 two-electron levels of added O, and of N, F or Cl in an O's place, lay on average 0.60 eV higher in r²SCAN than in the RPA with G₀W₀'s edge, and 0.42 higher in HSE06 (20 and 14% of G₀W₀'s gap). DD-PBE0's and HISS's differed from the RPA's by 2 and 4% of it (root mean squares). No energy or level of this defect in an amorphous film was compared with a measurement, so those and their trends with composition are unchecked. In crystals, the enthalpies of making ZnCl₂, GaCl₃ and InCl₃ from their metals' oxides and Cl₂, with O₂ given off, were compared with measured ones, at 298 K and with r²SCAN's harmonic modes. HSE06's were 0.06 eV off for each Cl (a root mean square; 25% of these small enthalpies), within our bar of 0.2 eV, r²SCAN's 28%, DD-PBE0's 24% and HISS's 9%. HSE06's changes between metals were off by 12% of the measured changes, within our bar of 50%. None has dispersion, which would lower these open crystals, so errors may cancel there. HSE06's gap of amorphous InGaZnO₄ is 21% under measured ones, and DD-PBE0's and HISS's are 8 to 9% over."], "members": [{"member": "In:Ga:Zn = 1:0:2, cooled at 10 K/ps", "note": "Over 5 of 7 sites, with a standard error of about 0.43. Those that have it needn't be typical. Hops were searched at 6 sites, which lets a form settle lower.", "r²SCAN": -2.09, "HSE06": -1.96, "DD-PBE0": -2.28, "HISS": -2.63, "HSE06, relaxed": -1.98}, {"member": "In:Ga:Zn = 1:1:4, cooled at 10 K/ps", "note": "Over 4 of 6 sites, with a standard error of about 0.13. Those that have it needn't be typical. Hops were searched at 6 sites, which lets a form settle lower.", "r²SCAN": -2.26, "HSE06": -2.21, "DD-PBE0": -2.66, "HISS": -2.85, "HSE06, relaxed": -2.22}, {"member": "In:Ga:Zn = 0:1:2, cooled at 30 K/ps", "note": "Over 5 of 7 sites, with a standard error of about 0.19. Those that have it needn't be typical. Hops were searched at 7 sites, which lets a form settle lower.", "r²SCAN": -2.54, "HSE06": -2.52, "DD-PBE0": -3.17, "HISS": -3.18, "HSE06, relaxed": -2.53}], "agreement": {"margin": 0.61, "all methods": {"on_each_member's_sign": {"agree": 3, "disagree": 0}, "on_each_pair's_order": {"agree": 0, "disagree": 0, "too_close_to_tell": 3}}, "HSE06 against r²SCAN": {"on_each_member's_sign": {"agree": 3, "disagree": 0}, "on_each_pair's_order": {"agree": 0, "disagree": 0, "too_close_to_tell": 3}, "mean_difference": 0.0667, "mean_absolute_difference_as_percent_of_the_mean_size": 2.9, "mean_absolute_difference_in_changes_between_members_as_percent_of_their_mean_size": null}, "DD-PBE0 against r²SCAN": {"on_each_member's_sign": {"agree": 3, "disagree": 0}, "on_each_pair's_order": {"agree": 0, "disagree": 0, "too_close_to_tell": 3}, "mean_difference": -0.407, "mean_absolute_difference_as_percent_of_the_mean_size": 17.7, "mean_absolute_difference_in_changes_between_members_as_percent_of_their_mean_size": null}, "HISS against r²SCAN": {"on_each_member's_sign": {"agree": 3, "disagree": 0}, "on_each_pair's_order": {"agree": 0, "disagree": 0, "too_close_to_tell": 3}, "mean_difference": -0.59, "mean_absolute_difference_as_percent_of_the_mean_size": 25.7, "mean_absolute_difference_in_changes_between_members_as_percent_of_their_mean_size": null}, "HSE06, relaxed against r²SCAN": {"on_each_member's_sign": {"agree": 3, "disagree": 0}, "on_each_pair's_order": {"agree": 0, "disagree": 0, "too_close_to_tell": 3}, "mean_difference": 0.0533, "mean_absolute_difference_as_percent_of_the_mean_size": 2.3, "mean_absolute_difference_in_changes_between_members_as_percent_of_their_mean_size": null}}}]}